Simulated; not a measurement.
{"formula": "AuIrS2", "space_group": "P2/c", "property": "Mössbauer parameters", "of": {"nucleus": "193Ir"}, "method": {"name": "r²SCAN", "program": "dft", "known_error": "These runs use's own PAW data, which differ from the ground state's."}, "notes": ["Spin–orbit coupling is left out, which can move the gradients at and beside Au and Ir. In our tests it moved some heavy elements' by next to nothing, and Bi's in Bi₂Se₃ by over half."], "values": {"sites": {"Ir": {"isomer_shift_mm_per_s": -0.48, "quadrupole_splitting_mm_per_s": 2.16, "Vzz_1e21_V_per_m2": 13.7, "asymmetry": 0.33, "Vzz_axis": "at 57° to its shortest bond (to S)"}}}, "structure": {"cell": {"a": 6.782, "b": 3.582, "c": 6.216, "beta": 98.38}, "sites": [["Au", "2a", 0, 0, 0], ["Ir", "2f", 0.5, 0.2491, 0.25], ["S", "4g", 0.3253, 0.2342, 0.5539]], "relaxed_in": "r²SCAN", "starting_structure": "a calculated one from the Alexandria database"}, "ground_state": {"method": "r²SCAN", "program": "dft", "energy_above_hull_meV_per_atom": 73, "magnetic_order": "none"}, "notes_on_the_results": {"notes": ["The parameters are for atoms at rest. Velocities are for the γ ray of 73 keV. The splitting has the sign of eQVzz, for the ground level's tabulated quadrupole moment Q of +751 mb (Stone, IAEA, INDC(NDS)-0833, 2021).", "By Löwdin's projections in the DFT code, Ir's d orbitals hold 7.86 electrons, and dxy + dx²−y² − (dxz + dyz)/2 − dz² is −0.03, with z along the axis of Vzz. These counts move charge from anions to cations, so they compare only between sites with like neighbours, and to about 0.03 electron. A positive imbalance makes Vzz more positive, but uneven p orbitals, which aren't counted, often outweigh it.", "The isomer shift is against Ir metal, from the density at the nucleus by a straight line that is fitted to the measured shifts of 7 sites. So few sites make the known error itself unsure, and five of them are complex ions, which we calculated in salts of our own choice.", "The remaining notes are on the crystal's structure and ground state.", "The crystal lies 73 meV per atom above another structure of this formula, one from OQMD in space group R-3m.", "At its size, the gap in r²SCAN is typically 20 to 40% too narrow, by our tests, and can be under half the real one."]}, "run_times": {"this_property": ["r²SCAN single point with electric field gradients (8 atoms, 252 k-points): 13 s on 4 vCPUs (Intel Xeon).", "r²SCAN single point (8 atoms, 252 k-points): 24 s on 4 vCPUs (Intel Xeon).", "Together these used 2.5 vCPU-minutes."]}}